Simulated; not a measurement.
{"formula": "Ti3Mn2Pt", "space_group": "P4/mmm", "property": "optical response and colour of a metal", "method": {"name": "r²SCAN", "program": "dft", "known_error": "In our tests on 21 metals, its reflectance near 633 nm missed the measured one by 4 percentage points in the median, but by 19 to 28 in copper, TiN and AuAl₂, and in an earlier test by 38 in VN."}, "notes": ["The spectrum is that of independent particles, without local fields or spin–orbit coupling. The free electrons' damping isn't calculated, but taken as 0.1 eV. The transitions between bands are smeared by 0.1 eV, and their lifetimes, which would smooth peaks and dips, are left out.", "A reflectance is a flat surface's at normal incidence, and the colour is that of its mirror reflection in daylight. They and ε are means over polarisations. The film is free-standing and has that mean ε, and the sunlight is AM1.5G. The sphere is far smaller than the wavelength, and a value for a range is a mean over photon energy.", "The lowest plasmon is taken as the first energy at which ε₁ rises through zero with an ε₂ under 2, or under 5 if that zero is sharp. The strongest peak of energy loss can lie far higher. Over 8 eV ε₁ often grazes zero, so the plasmon can be many eV wide, and another zero could have counted. Its energy hasn't been tested against measurement."], "values": {"unscreened_plasma_energy_of_free_electrons_eV": 3.37, "least_unscreened_plasma_energy_over_polarisations_eV": 2.73, "polarisation_of_plasmon_and_onset": "across c", "lowest_plasmon_eV": 10.76, "interband_onset_eV": null, "reflectance_percent": {"450 nm": 61, "550 nm": 59, "633 nm": 57, "650 nm": 57}, "permittivity_at_633_nm": {"ε1": 10, "ε2": 32}, "interband_ε2": {"0.5 eV": 46, "0.75 eV": 37, "1 eV": 41, "1.25 eV": 40, "1.5 eV": 35, "2 eV": 32, "3 eV": 24, "5 eV": 11}, "colour_CIELAB": {"L*": 81, "a*": 0, "b*": -1, "C*": 1}, "sunlight_absorbed_by_an_opaque_piece_percent": 40, "daylight_through_a_10_nm_film_percent": 13, "width_of_hyperbolic_range_eV": 0.0, "absorption_of_a_small_sphere_in_water_um2_per_um3": {"400 to 700 nm": 8.4, "700 to 1350 nm": 3.2}, "mean_interband_ε2_from_800_to_2500_nm": 39}, "structure": {"cell": {"a": 3.022, "c": 9.089}, "sites": [["Ti", "1a", 0, 0, 0], ["Ti", "2g", 0, 0, 0.3136], ["Mn", "2h", 0.5, 0.5, 0.1673], ["Pt", "1d", 0.5, 0.5, 0.5]], "relaxed_in": "r²SCAN", "starting_structure": "a calculated one from the Open Quantum Materials Database"}, "ground_state": {"method": "r²SCAN", "program": "dft", "energy_above_hull_meV_per_atom": 15, "magnetic_order": "none"}, "notes_on_the_results": {"notes": ["The free electrons' plasma energy is 3.37 eV (3.6 across c and 2.7 along c). The plasmon is given for light polarised across c, where the crystal conducts best. That polarisation's ε₁ first rises through zero at 0.45 eV, but with an ε₂ of 66 that is too damped to count as a plasmon. The lowest zero that is sharp, or has little loss, is the plasmon at 10.76 eV.", "Up to 8 eV, the mean ε₂ of the transitions between bands has a local peak of 43 at 1.1 eV. For light polarised across c, the ε₂ of the transitions between bands is already over 1 at 0.3 eV, the lowest energy that is looked at, so no onset is given. A clear window, in which it stays under 1 just above the plasmon, is looked for only where the plasmon lies under 5 eV.", "The absorption of a small sphere of it in water has no strong, clear peak between 0.5 and 5 eV, but rises to 43 μm² per μm³ by 5 eV. The sphere's plasmon needs ε₁ near −3.5 and a small ε₂.", "From 2.66 eV to 2.80 eV, ε₁ is negative for one polarisation and positive for another, and that is the widest of several such stretches. But to count as hyperbolic it has to be larger in size than ε₂ in both, and no such range is 0.05 eV wide. Within that stretch it comes nearest at 2.73 eV, where ε is −2.0 + 29i across c and 2.4 + 31i along c."]}, "run_times": {"this_property": ["r²SCAN single point with independent-particle optics (6 atoms, 726 k-points, 57 empty bands): 10 min on 4 vCPUs (AMD EPYC)."]}}